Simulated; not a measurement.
{"formula": "Cu6MgOF11", "space_group": "P1", "property": "relaxed structure and formation energy", "method": {"name": "r²SCAN", "program": "dft", "known_error": "On oxides and halides in our tests, it missed measured formation enthalpies by 0.07 eV per atom and volumes by 1% on average. Its competing phases and elements may have used any of our builds. Put on one zero, their energies agreed within 0.13 meV per atom in nine of ten, but about one magnetic run in fifty ended in another state."}, "notes": ["DFT took every step of the relaxation. No distortion of lower symmetry was looked for, except any that an order of spins or orbitals brings, so the crystal may be unstable against one.", "The hull is built from a list of measured and predicted phases of these elements, in the same method. Most of those were relaxed by a learned potential and then loosely by DFT, which in a few left the potential's cell as it was.", "In our tests the cohesive energies of 22 transition metals missed by 0.4 eV per atom on average, and a compound carries its elements' errors in proportion.", "The states at the Fermi level are averaged over about 0.1 eV.", "A label such as Cu1 counts that element's sites, in the structure's order.", "The formation energy is relative to fcc Cu, hcp Mg, O₂ molecules and F₂ molecules.", "r²SCAN binds monovalent Cu in oxides too weakly against divalent Cu and the metal, by about 0.1 eV for each Cu atom in our test against measurement. So it makes Cu₂O unstable against CuO and Cu, though the real one is stable.", "Without a U, r²SCAN can turn an insulating oxide or halide with moments into a metal.", "r²SCAN can give a metal moments that are too large, or that the real one lacks, and can choose the wrong order."], "caution": "Some of these results are doubtful; see the notes after them.", "values": {"formation_energy_eV_per_atom": -1.88, "energy_above_hull_meV_per_atom": 111, "cohesive_energy_eV_per_atom": 3.86, "band_gap_eV": 0.0, "states_at_fermi_level_per_eV_per_atom": 0.32, "unenhanced_sommerfeld_coefficient_mJ_per_K2_per_mol_of_atoms": 0.74, "density_g_per_cm3": 4.74, "volume_Å3_per_atom": 11.62, "magnetic_order": "ferrimagnetic", "kind_of_order_is_decided_in_this_method": false, "net_moment_μB_per_formula_unit": 3.0, "dimensions_of_bonding": 3, "is_polar": true, "nearest_neighbours_Å": {"Cu–O": 1.81, "Cu–F": 1.92, "Mg–F": 1.92}, "neighbours": {"Cu1": "6 F (5 at 1.92 to 2.22 and 1 at 2.54 Å) [CuF₆ octahedron, uneven bonds, angles 79 to 115°]", "Cu2 and Cu6": "6 F (5 at 1.92 to 2.27 and 1 at 2.66 to 2.72 Å) [more F from 3.05 Å]", "Cu3": "1 O at 1.87 Å and 5 F (3 at 1.96 to 2.00 and 2 at 2.30 to 2.32 Å) [CuOF₅ octahedron, uneven bonds, angles 77 to 103°]", "Cu4": "1 O at 1.81 Å and 5 F (2 at 1.97 to 2.01 and 3 at 2.38 to 2.46 Å)", "Cu5": "1 O at 1.85 Å and 5 F (3 at 1.92 to 2.00 and 2 at 2.58 to 2.64 Å)", "Mg": "6 F at 1.92 to 2.05 Å [MgF₆ octahedron, angles 79 to 99°]", "O": "3 Cu (1 at 1.81, 1 at 1.85 and 1 at 1.87 Å)", "F1 and F7": "1 Mg at 1.92 to 1.95 Å and 3 Cu (1 at 1.92 to 1.96 and 2 at 2.38 to 2.58 Å)", "F2 and F10": "3 Cu (2 at 1.92 to 1.96 and 1 at 2.22 to 2.30 Å, the nearest two 132 to 138° apart)", "F3": "4 Cu (2 at 1.94 to 1.99 and 2 at 2.27 to 2.46 Å, the nearest two 137° apart)", "F4": "3 Cu (1 at 1.95, 1 at 2.04 and 1 at 2.64 Å) and 1 Mg at 2.05 Å", "F5 and F9": "3 Cu (2 at 1.97 to 2.06 and 1 at 2.66 to 2.72 Å) and 1 Mg at 1.97 to 2.00 Å", "F6": "1 Mg at 1.96 Å and 2 Cu at 1.96 and 2.00 Å", "F8": "3 Cu (2 at 2.00 and 1 at 2.16 Å)", "F11": "3 Cu (1 at 1.92, 1 at 2.01 and 1 at 2.32 Å, the nearest two 137° apart)"}, "shortest_distances_of_other_pairs_Å": {"Cu–Mg": 2.86, "Cu–Cu": 2.88}, "lowest_mixture_of_other_formulas": [{"formula": "CuF2", "space_group": "P2_1/c", "share_of_atoms": 0.553, "formation_energy_eV_per_atom": -1.833, "structure_is_from": "the Materials Project"}, {"formula": "Cu2OF2", "space_group": "C2/c", "share_of_atoms": 0.263, "formation_energy_eV_per_atom": -1.414, "structure_is_from": "our own calculations"}, {"formula": "MgF2", "space_group": "P4_2/mnm", "share_of_atoms": 0.158, "formation_energy_eV_per_atom": -3.835, "structure_is_from": "the Materials Project"}, {"formula": "Cu", "share_of_atoms": 0.026}], "energy_above_that_mixture_meV_per_atom": 111, "lower_form_from_a_second_start": {"space_group": "P1", "cell": {"a": 5.001, "b": 5.248, "c": 8.442, "alpha": 83.57, "beta": 87.18, "gamma": 89.08}, "sites": [["Cu", "1a", 0, 0, 0], ["Cu", "1a", 0.0405, 0.9448, 0.5472], ["Cu", "1a", 0.0365, 0.4923, 0.3052], ["Cu", "1a", 0.4941, 0.4371, 0.5158], ["Cu", "1a", 0.5078, 1.0352, 0.3013], ["Cu", "1a", 0.5095, 0.4674, -0.0032], ["Mg", "1a", 0.4985, 0.9379, 0.791], ["O", "1a", 0.2425, 0.2177, 0.4338], ["F", "1a", 0.171, 0.137, 0.8005], ["F", "1a", 0.2303, 0.2775, 0.109], ["F", "1a", 0.332, 0.7129, 0.3494], ["F", "1a", 0.3193, 0.7806, 0.0132], ["F", "1a", 0.316, 0.7171, 0.6611], ["F", "1a", 0.6695, 0.1642, 0.931], ["F", "1a", 0.6922, 1.1275, 0.6067], ["F", "1a", 0.7147, 0.3374, 0.2437], ["F", "1a", 0.761, 0.6825, 0.8718], ["F", "1a", 0.8363, -0.1554, 0.1997], ["F", "1a", 0.8136, 0.6466, 0.5213]]}}, "structure": {"cell": {"a": 4.873, "b": 5.334, "c": 8.502, "alpha": 91.26, "beta": 90.97, "gamma": 90.46}, "sites": [["Cu", "1a", 0, 0, 0], ["Cu", "1a", 0.0062, 0.7385, 0.6194], ["Cu", "1a", 0.0134, 0.3491, 0.3114], ["Cu", "1a", 0.4227, 0.31, 0.5582], ["Cu", "1a", 0.4998, 0.8732, 0.3138], ["Cu", "1a", 0.5312, 0.4691, 0.0157], ["Mg", "1a", 0.5059, 0.8801, 0.8049], ["O", "1a", 0.2907, 0.1393, 0.386], ["F", "1a", 0.1801, 0.0325, 0.7228], ["F", "1a", 0.1918, 0.3031, 0.0632], ["F", "1a", 0.2308, 0.6419, 0.3943], ["F", "1a", 0.337, 0.807, 0.0182], ["F", "1a", 0.3332, 0.5611, 0.7223], ["F", "1a", 0.6803, 0.1765, 0.9045], ["F", "1a", 0.6744, 0.9271, 0.6009], ["F", "1a", 0.7175, 0.5801, 0.2385], ["F", "1a", 0.8091, 0.6981, 0.907], ["F", "1a", 0.7856, 0.0735, 0.2251], ["F", "1a", 0.8103, 0.4411, 0.5507]], "relaxed_in": "r²SCAN", "before_relaxation": {"source": "a calculated one from the Materials Project", "space_group": "P1", "cell": {"a": 4.98, "b": 5.423, "c": 8.71, "alpha": 93.04, "beta": 90.99, "gamma": 90.02}, "sites": [["Cu", "1a", 0, 0, 0], ["Cu", "1a", 0.008, 0.7235, 0.6282], ["Cu", "1a", 0.0254, 0.3447, 0.3083], ["Cu", "1a", 0.4471, 0.3155, 0.5465], ["Cu", "1a", 0.5064, 0.8672, 0.314], ["Cu", "1a", 0.5258, 0.4722, 0.0147], ["Mg", "1a", 0.507, 0.8766, 0.8059], ["O", "1a", 0.3169, 0.1498, 0.3767], ["F", "1a", 0.1784, 0.016, 0.7281], ["F", "1a", 0.1936, 0.3034, 0.0648], ["F", "1a", 0.2278, 0.6526, 0.388], ["F", "1a", 0.3335, 0.8042, 0.0139], ["F", "1a", 0.3376, 0.5506, 0.7166], ["F", "1a", 0.6794, 0.172, 0.9109], ["F", "1a", 0.6791, 0.9108, 0.6053], ["F", "1a", 0.7136, 0.5666, 0.2384], ["F", "1a", 0.8031, 0.6937, 0.9058], ["F", "1a", 0.8048, 0.0551, 0.2335], ["F", "1a", 0.8241, 0.4276, 0.5487]]}}, "notes_on_the_results": {"notes": ["A second start reached a lower form with another magnetic state, so the kind of order isn't decided.", "Through its 0 to 1 O and 5 to 6 F, each Cu shares a face with 0 to 1 Mg, edges with 1 to 3 Cu and 0 to 2 Mg, and corners with 7 to 9 Cu (Cu–F/O–Cu 105 to 153°) and 0 to 2 Mg. Through its 6 F, Mg shares a face with 1 Cu, edges with 5 Cu, and corners with 4 Cu.", "Started from a learned potential's guess instead, DFT relaxes the crystal into another form, with space group P1 and 11.57 Å³ per atom, which is 17 meV per atom lower. That form is ferromagnetic, with moments of up to 0.71 μB within atomic spheres.", "Neighbours in that form: Cu1 has 6 F (5 at 1.92 to 2.18 and 1 at 2.44 Å) [CuF₆ octahedron, uneven bonds, angles 74 to 108°]. Cu2 has 1 O at 1.91 Å and 5 F (3 at 1.99 to 2.04 and 2 at 2.56 to 2.58 Å). Cu3 has 5 F (2 at 1.93 to 1.97 and 3 at 2.21 to 2.31 Å) and 1 O at 2.01 Å [CuF₅O octahedron, uneven bonds, angles 76 to 110°]. Cu4 has 1 O at 1.92 Å and 5 F (4 at 1.96 to 2.17 and 1 at 2.60 Å) [1 more F at 3.12 Å]. Cu5 has 4 F (2 at 1.91, 1 at 2.11 and 1 at 2.43 Å) and 1 O at 2.00 Å [1 more F at 2.87 Å]. Cu6 has 5 F (1 at 1.88, 3 at 1.90 and 1 at 2.39 Å) [distorted CuF₅ square pyramid]. Mg has 6 F at 1.93 to 2.12 Å [MgF₆ octahedron, angles 77 to 103°]. O has 4 Cu at 1.91 to 2.01 Å. F1 and F9 have 2 Cu (1 at 1.90 to 1.92 and 1 at 2.44 to 2.58 Å) and 1 Mg at 1.93 to 1.95 Å. F2 has 4 Cu (1 at 1.88 and 3 at 2.18 to 2.43 Å). F3 has 4 Cu (3 at 1.91 to 2.08 and 1 at 2.56 Å). F4 and F7 have 2 Cu at 1.90 to 2.04 Å and 1 Mg at 1.97 to 2.12 Å. F5 has 1 Mg at 1.95 Å and 2 Cu at 2.02 and 2.17 Å. F6 has 2 Cu at 1.90 and 1.94 Å and 1 Mg at 2.00 Å. F8 has 4 Cu (2 at 1.91 to 1.93 and 2 at 2.39 to 2.60 Å, the nearest two 139° apart). F10 has 3 Cu (1 at 1.94, 1 at 2.11 and 1 at 2.21 Å). F11 has 3 Cu (1 at 1.96, 1 at 1.99 and 1 at 2.31 Å, the nearest two 160° apart). The shortest Cu–Mg distance is 2.86 Å and Cu–Cu 2.93 Å.", "The other values and the later notes are of the crystal, and not of that form.", "Another structure of this formula, one from the Materials Project in space group P1 too but with its atoms arranged differently, lies 39 meV per atom below the crystal. That structure has a formation energy of −1.919 eV per atom and 11.8 Å³ per atom, and is listed with 19 atoms in its primitive cell. On its own mesh of k-points, that structure's gap is zero in r²SCAN (a full calculation may find another magnetic order, and a gap that differs by about 1 eV).", "The magnetic order is undecided, since the lowest states are too close to rank with confidence.", "Its Fermi level lies about 0.3 eV above a gap of about 0.4 eV, with 1 electron between them for every 19 atoms."]}, "run_times": {"relaxation_and_ground_state": ["The learned potential PET-MAD, first guess at the structure, which DFT may not use (19 atoms): 16 s on 4 vCPUs (Intel Xeon).", "r²SCAN single point, 106 runs: from 16 s (19 atoms, 128 k-points, light settings) to 4.8 min (19 atoms, 400 k-points, spin-polarised) on 16 vCPUs (Intel Xeon), summing to 1.8 h.", "r²SCAN relaxation, 8 runs (spin-polarised): from 64 s (19 atoms, 64 k-points, 7 steps) to 7.8 min (38 atoms, 98 k-points, 7 steps) on 16 vCPUs (Intel Xeon), summing to 26 min.", "r²SCAN single point, 2 runs (19 atoms, 128 k-points, spin-polarised, light settings): 99 s to 2.4 min each on 16 vCPUs (Intel Xeon).", "r²SCAN single point with band energies, 2 runs (19 atoms, 400 k-points, spin-polarised): 6.0 min (bands at 514 k-points) and 9.6 min (bands at 31 k-points) on 16 vCPUs (Intel Xeon).", "Together these used 41 vCPU-hours."]}}